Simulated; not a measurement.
{"formula": "Ca2Cu3O5", "space_group": "Immm", "property": "band gap and magnetic moments under pressure", "method": {"name": "r²SCAN, from cells of slightly less and more volume with the shape and atoms relaxed, at 0 K", "program": "dft", "known_error": "In our tests of r²SCAN on nine mostly stiff crystals without moments, the gap's dE/d ln V was on average 1.0 eV from the measured one and its dE/dP 7 meV per GPa, though a soft crystal's error per GPa can be many times that, and those tests say nothing of a magnet's slopes."}, "notes": ["The remaining notes are on the crystal's structure and ground state.", "r²SCAN can choose the wrong magnetic order, or give one to a crystal that really has none."], "caution": "Some of these results are doubtful; see the notes after them.", "values": {"gap_slope_with_pressure_meV_per_GPa": 2.9, "gap_slope_with_log_volume_eV": -0.38, "least_direct_gap_slope_with_log_volume_eV": -0.32, "log_moment_slope_with_log_volume": 0.15, "hydrostatic_bulk_modulus_GPa": 133}, "structure": {"cell": {"a": 3.154, "b": 3.844, "c": 18.49}, "sites": [["Ca", "4i", 0, 0, 0.3965], ["Cu", "2a", 0, 0, 0], ["Cu", "4i", 0, 0, 0.2087], ["O", "2d", 0.5, 0, 0.5], ["O", "4i", 0, 0, 0.1031], ["O", "4j", 0.5, 0, 0.2904]], "relaxed_in": "r²SCAN", "starting_structure": "a calculated one from the Open Quantum Materials Database"}, "ground_state": {"method": "r²SCAN", "program": "dft", "energy_above_hull_meV_per_atom": 62, "band_gap_eV": 0.55, "magnetic_order": "antiferromagnetic"}, "notes_on_the_results": {"notes": ["With 2% less and more volume (steps of 0.02 in ln V), and the shape and atoms relaxed, in the same magnetic order, the pressure changes by +2.77 and −2.54 GPa, which is a bulk modulus of 133 GPa. Each 1% of volume changes a by 0.57%, b by 0.16% and c by 0.27%.", "The r²SCAN gap changes by +8 meV when squeezed and by −7 meV when stretched, so dE/d ln V is −0.38 eV and dE/dP is 2.9 meV per GPa.", "The least direct gap changes by +7 meV when squeezed and by −6 meV when stretched, so its dE/d ln V is −0.32 eV and its dE/dP is 2.4 meV per GPa.", "The integral of the spin density's size, which is 0.20 μB per atom, changes by −0.31% when squeezed and by +0.27% when stretched, so d ln m/d ln V is 0.15.", "A small strain leads to a lower energy, so the structure may be unstable, and these results are for it with its symmetry kept.", "A slope of under 1 eV in the volume is within the method's error, so even its sign is unsure.", "The remaining notes are on the crystal's structure and ground state.", "Another structure of this formula, one built by analogy in space group Cmmm, lies 34 meV per atom below the crystal.", "Without a U, the gap in r²SCAN of a compound with moments on an open d shell can be several times too narrow."]}, "run_times": {"this_property": ["r²SCAN relaxation in a fixed cell, 7 runs (20 atoms, 216 k-points, spin-polarised): from 32 s (3 steps) to 53 s (4 steps) on 16 vCPUs (AMD EPYC), summing to 4.7 min.", "r²SCAN single point with band energies, 3 runs (20 atoms, 216 k-points, bands at 66 k-points, spin-polarised): 27 to 33 s each on 16 vCPUs (AMD EPYC), summing to 93 s.", "Together these used 99 vCPU-minutes."]}}